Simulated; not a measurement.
{"material": "amorphous Si₆₆Ca₃₄ oxide", "nominal_atomic_percent": {"Ca": 12.78, "O": 62.41, "Si": 24.81}, "how_its_cells_were_made": "The learned potential PET-MAD-S 1.6 cooled 6 melts of about 101 atoms (starting temperature 3600 to 4000 K) at 80 to 89 K/ps, with its pressure corrected to DFT's, to 45% of their starting temperature, and then to 300 K in a few ps. VASP, in r²SCAN+rVV10 without spin, then relaxed each glass's atoms and volume at 0 K. Springs kept the hot anions from pairing. So fast a quench leaves more disorder than a real glass has, and the composition may really crystallise or unmix.", "cell": "Number 3 of 6. One cell's values scatter about the glass's.", "atoms_in_the_cell": {"Ca": 13, "O": 63, "Si": 25}, "structure": {"method": "A learned potential's quench, last relaxed in r²SCAN+rVV10 by our DFT code.", "cubic_cell_side_angstrom": 11.258, "positions_angstrom": {"Ca": [[2.61, 5.77, 7.21], [8.36, 8.07, 11.0], [0.46, 8.76, 5.8], [8.25, 10.18, 4.69], [0.13, 1.99, 1.4], [6.12, 0.87, 3.06], [10.27, 6.74, 8.72], [1.04, 5.05, 4.18], [9.99, 10.8, 9.35], [2.84, 0.64, 7.23], [5.32, 4.31, 4.32], [4.85, 1.48, 10.47], [6.36, 0.71, 6.77]], "O": [[1.85, 7.16, 10.78], [4.22, 6.31, 9.9], [6.81, 6.21, 0.52], [3.36, 10.99, 4.87], [3.69, 3.8, 10.05], [7.36, 3.75, 7.59], [0.95, 9.38, 9.79], [10.78, 2.03, 6.68], [1.78, 3.41, 2.77], [6.18, 7.97, 2.27], [7.74, 1.2, 4.95], [1.0, 9.03, 1.18], [1.22, 1.05, 5.0], [0.41, 3.41, 8.74], [5.46, 2.88, 5.99], [7.97, 10.88, 7.93], [2.32, 0.9, 2.59], [9.02, 10.26, 0.07], [6.71, 5.47, 3.13], [1.26, 10.0, 3.62], [5.93, 10.54, 4.81], [2.33, 1.6, 9.16], [3.79, 7.06, 3.11], [10.06, 7.47, 6.54], [10.66, 11.0, 2.02], [10.56, 7.61, 10.88], [4.35, 2.41, 3.47], [8.6, 7.13, 1.97], [10.47, 8.6, 3.14], [6.21, 4.4, 10.15], [10.14, 1.98, 4.12], [1.35, 3.32, 11.09], [4.16, 8.46, 5.29], [7.86, 6.0, 6.41], [4.33, 9.64, 2.91], [4.81, 10.62, 10.26], [8.52, 7.7, 4.43], [1.55, 10.05, 7.35], [1.09, 4.26, 6.33], [9.12, 1.52, 1.07], [8.2, 3.89, 0.47], [11.19, 1.3, 10.4], [7.83, 2.76, 2.89], [3.46, 8.8, 8.85], [10.45, 5.94, 3.56], [5.51, 2.13, 8.46], [3.96, 5.75, 5.39], [1.85, 7.11, 4.99], [10.32, 10.85, 5.47], [8.52, 5.86, 9.87], [8.89, 8.67, 8.9], [4.66, 10.72, 7.55], [3.53, 2.62, 1.02], [4.85, 4.69, 7.92], [3.09, 5.32, 0.79], [6.21, 8.93, 8.78], [1.31, 7.48, 7.95], [8.49, 3.77, 5.18], [8.01, 10.84, 2.54], [4.05, 7.92, 0.74], [7.64, 8.65, 6.55], [6.45, 1.81, 0.91], [9.88, 4.51, 7.28]], "Si": [[3.04, 2.43, 2.59], [5.76, 3.35, 7.48], [4.53, 9.86, 4.56], [7.04, 6.58, 2.1], [11.21, 3.54, 7.2], [0.71, 8.29, 11.0], [4.79, 9.81, 8.9], [4.81, 4.85, 9.54], [1.88, 8.92, 8.46], [7.54, 5.08, 10.82], [3.32, 6.72, 11.2], [7.82, 2.53, 1.25], [10.85, 1.08, 5.34], [1.02, 2.27, 9.76], [9.07, 11.13, 1.39], [3.43, 7.1, 4.71], [2.06, 0.11, 3.98], [0.2, 9.64, 2.42], [2.85, 3.83, 0.18], [9.59, 7.21, 3.26], [8.39, 4.49, 6.62], [8.56, 7.41, 6.03], [7.65, 9.31, 8.09], [4.58, 8.17, 2.23], [8.55, 2.41, 4.31]]}}, "density": {"method": "The volume that VASP's r²SCAN+rVV10 gave after the learned potential's quench.", "known_error": "It was 4% from the measured density (root mean square) in 45 oxide glasses and dense films.", "g_per_cm3": 2.6}, "thermal_conductivity": {"method": "Calculated by the harmonic theory of Allen and Feldman, in r²SCAN+rVV10 without spin, by our plane-wave PAW DFT code. That relaxed the cell's atoms again at its volume, to 0.003 eV/Å, and found its force constants by perturbation theory, at 500 eV and Γ. They were interpolated to 4×4×4 wavevectors, with the long-ranged forces of the Born charges. A mode's diffusivity sums its couplings to the others by the heat flux, and we gave that sum's delta function a Gaussian's standard deviation of 1.3 meV, which is four spacings of the lower half of the modes. The modes have Bose–Einstein statistics, and the structure is frozen at every temperature. Anharmonicity, the long free paths of sound waves, any electrons' heat and a film's interfaces are left out.", "known_error": "It usually reads low, and it failed its check on films. For about 55 bulk oxide glasses at room temperature, it gave a median 0.8 of the measured value, and 0.65 to 1.1 for eight in ten. About a quarter of those were measured as diffusivities, which we multiplied by our own heat capacities. For 19 oxide and nitride films the median was 0.8 too, but that range was 0.5 to 1.6, and it predicted the changes between one laboratory's films no better than assuming none. In–Zn and In–Ga–Zn oxides read 0.45 to 0.75, and no oxide of Hf or Zr could be checked. Other temperatures are nearly unchecked, and the cold values can be much lower still, as Si₃N₄'s was at 100 K.", "at_300_k_w_per_m_k": 0.795, "along_x_y_and_z_at_300_k_w_per_m_k": [0.808, 0.806, 0.772], "by_temperature_w_per_m_k": {"100 K": 0.424, "150 K": 0.574, "200 K": 0.673, "250 K": 0.743, "300 K": 0.795, "400 K": 0.867, "500 K": 0.911, "600 K": 0.941}}, "dielectric_response": {"method": "Perturbation theory in r²SCAN+rVV10 by our DFT code, on a shifted 2×2×2 mesh, with the ions' part from the harmonic modes at Γ. One soft mode can dominate that part in a cell.", "known_error": "These weren't themselves checked against measurements. In 356 oxide cells both constants were a median 2% above those of a method in VASP, whose static constant erred by about 25% against measured oxides. That one was 1.6 to 1.8 times too high for five of nine films with much La or Zr, and only 0.4 to 0.6 of the four highest measured constants, those of Nb₂O₅, SrTa₂O₆, LaLuO₃ and a bismuth borate.", "electronic_dielectric_constant": 2.49, "static_dielectric_constant": 6.75, "mean_born_charges_e": {"Ca": 2.33, "O": -1.71, "Si": 3.1}}, "run_times": ["r²SCAN+rVV10 relaxation, perturbation theory with a field and Allen–Feldman sums in our DFT code (101 atoms): 465 s on 16 vCPUs (AMD EPYC)."]}